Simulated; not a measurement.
{"formula": "FeIr2", "space_group": "I4/mmm", "property": "magnetic moments under pressure", "method": {"name": "r²SCAN, from cells of slightly less and more volume with the shape and atoms relaxed, at 0 K", "program": "dft", "known_error": "In our tests of r²SCAN on three strongly magnetic metals, the net moment's fall with pressure was within 12% of the measured one in two of them, but three times too small in YFe₂, and in 29 crystals whose d ln m/d ln V was 1 or more, another meta-GGA found no magnetic order in half, and typically differed by a factor of two in the rest."}, "notes": ["The values leave out spin–orbit coupling.", "The remaining notes are on the crystal's structure and ground state.", "r²SCAN puts the magnetic metals Cr, Fe and Co too low in energy beside many of their compounds, so one that has been made can seem unstable, most of all where that element is among its competing phases.", "r²SCAN can give a metal moments that are too large, or that the real one lacks, and can choose the wrong order."], "structure": {"cell": {"a": 2.722, "c": 10.957}, "sites": [["Fe", "2a", 0, 0, 0], ["Ir", "4e", 0, 0, 0.3379]], "relaxed_in": "r²SCAN", "starting_structure": "a calculated one from the Alexandria database"}, "values": {"log_moment_slope_with_log_volume": 1.17, "hydrostatic_bulk_modulus_GPa": 277}, "ground_state": {"method": "r²SCAN", "program": "dft", "energy_above_hull_meV_per_atom": 70, "magnetic_order": "antiferromagnetic"}, "notes_on_the_results": {"notes": ["With 2% less and more volume (steps of 0.02 in ln V), and the shape and atoms relaxed, in the same magnetic order, the pressure changes by +5.80 and −5.27 GPa, which is a bulk modulus of 277 GPa. Each 1% of volume changes a by 0.30% and c by 0.40%.", "The integral of the spin density's size, which is 1.13 μB per atom, changes by −2.41% when squeezed and by +2.27% when stretched, so d ln m/d ln V is 1.17.", "The remaining notes are on the crystal's structure and ground state.", "Another structure of this formula, one from Alexandria in space group C2/m, lies 20 meV per atom below the crystal."]}, "run_times": {"this_property": ["r²SCAN relaxation in a fixed cell, 6 runs (6 atoms, 1,050 k-points, spin-polarised): from 12 s (1 step) to 22 s (3 steps) on 16 vCPUs (Intel Xeon), summing to 1.8 min."]}}